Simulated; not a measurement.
{"formula": "Li2TlPS4", "space_group": "I-42m", "property": "refractive index and optical absorption", "method": {"name": "r²SCAN by independent particles, moved to HSE06's gap, without excitons, local fields, phonons or spin–orbit coupling", "program": "dft", "known_error": "In our tests on 54 crystals with direct gaps over 1.2 eV, it missed the refractive index measured below the gap by 3% on average, while Abbe numbers were about a quarter too high, and absorption near the edge was often only half the measured."}, "notes": ["If p, d or f levels of Tl form a band edge, spin–orbit coupling mixes them, which can brighten a weak or forbidden transition, though not one that parity forbids, and can shrink the spread between polarisations.", "The onsets share the error of HSE06's gap. In our tests on 150 semiconductors to which it gave 1 to 4 eV, HSE06 missed the measured gap by 0.3 eV on average, and was up to about 1 eV too narrow in ionic ones.", "Coordinates of k are in the reciprocal axes of the conventional cell.", "The remaining notes are on the crystal's structure and ground state.", "The gap in r²SCAN is typically 20 to 30% too narrow, by our tests."], "values": {"refractive_index_at_long_wavelengths": 2.3, "electronic_permittivity": 5.28, "refractive_index_at_589_nm": 2.42, "refractive_index_at_589_nm_by_polarisation": {"across c": 2.43, "along c": 2.4}, "birefringence_at_long_wavelengths": 0.026, "birefringence_at_589_nm": 0.03, "abbe_number": 14, "onset_of_direct_absorption_at_1_per_μm_eV": 3.38, "onset_above_band_gap_eV": 0.47, "onset_of_direct_absorption_at_10_per_μm_eV": 3.61, "direct_absorption_at_589_nm_per_μm": 0, "efficiency_of_an_ideal_solar_cell_0.5_μm_thick_by_direct_absorption_percent": 1.8}, "structure": {"cell": {"a": 6.539, "c": 8.142}, "sites": [["Li", "4d", 0, 0.5, 0.25], ["Tl", "2a", 0, 0, 0], ["P", "2b", 0, 0, 0.5], ["S", "8i", 0.1825, 0.1825, 0.3564]], "relaxed_in": "r²SCAN", "starting_structure": "a calculated one from the Alexandria database"}, "ground_state": {"method": "r²SCAN", "program": "dft", "energy_above_hull_meV_per_atom": 6, "magnetic_order": "none"}, "notes_on_the_results": {"notes": ["Every transition is moved up by 0.56 eV, which makes the least direct gap 3.18 eV, as in HSE06. The band gap in HSE06 is 2.91 eV, and without phonons nothing is absorbed between the two.", "The transition across r²SCAN's least direct gap, at a point near k = (0.16, 0, 1), is weak: its Kane energy 2|p|²/m is 0.01 eV, as a mean over polarisations (0.02 across c and 0.00 along c). The first transition at that point whose mean Kane energy is 1 eV or more lies 0.98 eV higher.", "Some polarisation reaches 1 per μm at 3.28 eV, and at 3.44 eV all of them do, a spread of 0.16 eV. By axis, it is first reached at 3.44 eV across c and 3.28 eV along c.", "Up to 10 eV, the mean ε₂, smoothed by 0.1 eV, has peaks of 9.0 at 5.8 eV, 6.9 at 6.8 eV and 6.2 at 9.3 eV.", "Sunlight (AM1.5G) offers 2.4 mA/cm² above the band gap of 2.91 eV, of which a film 500 nm thick on a mirror, with no reflection at its front, absorbs 0.8 by direct transitions. With only the radiative loss of a perfect absorber with that gap, a film's efficiency would be 1.8%."]}, "run_times": {"this_property": ["HSE06 single point with band energies (8 atoms, 75 k-points, bands at 5 k-points): 11 s on 16 vCPUs (AMD EPYC).", "r²SCAN single point with independent-particle optics (8 atoms, 5×5×5 k-mesh, 58 bands, k·p interpolation between the k-points): 15 s on 4 vCPUs (AMD EPYC).", "r²SCAN single point with independent-particle optics (8 atoms, 5×5×5 k-mesh, 1 k-point for the optics, 16 empty bands): 5 s on 4 vCPUs (AMD EPYC).", "Together these used 4.3 vCPU-minutes."]}}